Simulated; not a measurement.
{"formula": "RhGeTe", "space_group": "Pbca", "property": "point defect", "of": {"defect": "As on Te's site"}, "method": {"name": "HSE06 supercell at one k-point, with the atoms held where r²SCAN left them after a search in PBEsol, and corrected for its size", "program": "VASP 6.6.1, with our DFT code for the band gap and the permittivities, and pydefect 0.10.1 for the correction", "known_error": "Only two deep acceptors' levels were checked, which were 0.06 and 0.13 eV deeper than measured."}, "notes": ["Charges from +1 to −1 were calculated, in a supercell of 96 atoms whose images lie 12.8 Å apart. There, at one mean-value k-point, away from Γ, VASP relaxed eight defect structures with PBEsol, and then, with r²SCAN, the best at each charge that the defect held. A relaxation stops, often at its first step in the second functional, once it is predicted to gain under 4 meV more in the first or 8 meV in the second, and that gain is counted. One that runs out of steps may have up to 50 meV left. The size correction (after Kumagai and Oba) uses a static permittivity of 26 to 29 by axis, from our DFT code's perturbation theory with r²SCAN. That functional gives this crystal a direct gap of only 0.49 eV, so the permittivity is a rough one, from a coarse k-mesh that avoids the points of high symmetry.", "Only the nearest neighbours are listed, so longer bonds may be left out."], "caution": "Some of these results are doubtful; see the notes after them.", "structure": {"cell": {"a": 6.39, "b": 6.423, "c": 11.611}, "sites": [["Rh", "8c", 0.0035, 0.1126, 0.1105], ["Ge", "8c", 0.1549, 0.7322, 0.5699], ["Te", "8c", 0.1161, 0.5022, 0.8261]], "relaxed_in": "r²SCAN", "starting_structure": "a calculated one from the Materials Project"}, "values": {"host_band_gap_eV": 0.66, "stable_charges": [0, -1], "transition_levels": [{"charges": "0/-1", "above_valence_band_eV": null, "below_conduction_band_eV": null}]}, "ground_state": {"method": "r²SCAN", "program": "our DFT code", "energy_above_hull_meV_per_atom": 0, "magnetic_order": "none"}, "notes_on_the_results": {"notes": ["VASP then ran HSE06 on two of the defect's structures and on the perfect cell, with the atoms held. Those are the states that were stable in r²SCAN or might become so, and the hybrid hasn't tested any other charge. The valence-band top is the perfect cell's highest level, moved by r²SCAN's step from its k-point to the true top, and the gap of 0.7 eV is HSE06's by our DFT code. These values leave out spin–orbit coupling, which hardly changes the ground state's gap.", "A carrier is widely spread in the hybrid. In so small a cell its exchange with itself and the size correction then make its level too deep, so that isn't settled. In our tests such acceptors came out 0.15 to 0.35 eV deeper than measured.", "As the Fermi level rises through the gap, the defect's charge goes from 0 to −1. (0/−1) isn't settled, and came out 0.11 eV above the valence-band top and 0.55 eV below the conduction-band bottom. No positive state was found to be stable in the gap.", "Counting from the valence-band top, the study from r²SCAN's energies, in the same gap, has (0/−1) shallow, about 0.012 eV from the valence-band top by a hydrogen-like model.", "At a charge of −1, it has 1 Ge at 2.56 Å and 3 Rh at 2.62 to 2.66 Å, where Te had 3 Rh at 2.70 Å and 1 Ge at 2.73 Å. At a charge of 0, with one unpaired electron, it has 1 Ge at 2.56 Å and 3 Rh at 2.64 Å, where Te had 3 Rh at 2.70 Å and 1 Ge at 2.73 Å.", "At a charge of 0 a carrier has a wide orbital, which in so small a cell gains up to 0.07 eV too much by exchange with itself, so it may be bound that much less.", "The remaining notes are on the crystal's structure and ground state.", "The ground state's band edges weren't searched for again with spin–orbit coupling, so its gap with that may be too wide.", "In r²SCAN, a gap as narrow as this crystal's is often half the real one, or less."]}, "run_times": {"this_property": ["Our DFT code, r²SCAN single point (24 atoms, 18 k-points): 15 s on 4 vCPUs (Intel Xeon 6975P-C).", "Our DFT code, HSE06 single point with band energies (24 atoms, 54 k-points, bands at 5 k-points): 7.0 min on 32 vCPUs (AMD EPYC).", "Our DFT code, HSE06 single point (24 atoms, 54 k-points): 3.8 min on 32 vCPUs (AMD EPYC).", "Our DFT code, r²SCAN single point with band energies (24 atoms, 75 k-points, bands at 4 k-points): 35 s on 4 vCPUs (Intel Xeon 6975P-C).", "Our DFT code, r²SCAN DFPT permittivity and Born charges with their ground state (24 atoms, 18 k-points): 9.4 min on 16 vCPUs (AMD EPYC).", "Our DFT code, r²SCAN DFPT Γ-point phonons with their ground state (24 atoms, 18 k-points): 90 min on 16 vCPUs (AMD EPYC).", "pydefect, finite-size charge corrections, 8 runs: 2 to 3 s each on 4 vCPUs (AMD EPYC), summing to 23 s.", "Its runs, timed or not, include those on the perfect crystal, and the semilocal search for the defect's structures."]}}